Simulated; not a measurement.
{"material": "amorphous Si₀.₉Al₀.₁O₁.₉₅ on monolayer WS₂", "family": "amorphous insulators on monolayer channels", "design": {"channel": "WS2", "host": "Si", "guest": "Al", "share": 0.1, "nitrogen": 0}, "what": "one periodic stack of amorphous Si₀.₉Al₀.₁O₁.₉₅ and monolayer WS₂, with two interfaces", "formula": "Al4W12H8O88S24Si39", "method": "A stack is periodic, with one perfect trigonal prismatic sheet of 12 formula units between the two faces of a film of the insulator. The film was melted and quenched alone by the learned potential PET-MAD, with every mass set to 25 u, and four hydrogens on each face, which extra anions balance (two H₂O in an oxide). Restraints kept it within 21 Å, the anions apart, and each hydrogen on an anion near its face. That potential, with D3's dispersion, laid the sheet on the film and set the stack's height. Then r²SCAN+rVV10 relaxed its atoms for up to about eight steps at Γ, and r²SCAN at one other k-point lined up the sheet and the film's middle by the potentials at their atoms. The insulator's edges are medians over 6 cells of the glass alone, which PET-MAD quenched and r²SCAN relaxed. They are from PBE0 with 1/ε∞ of exact exchange, in one snapshot of PET-MAD's zero-point and 300 K vibrations. The sheet is cut from the 2H crystal, as r²SCAN+rVV10 relaxes that. Its edges are the free sheet's in HSE06, each moved as spin–orbit coupling moves r²SCAN's. The code is our DFT code, but for the crystal, the spin–orbit shifts and the glass's ε∞, which are VASP's.", "check_against_measurements": {"summary": "This method failed its check, against 20 barriers for holes by photoemission on MoS₂ and WS₂ of one or more layers. A change of insulator was 1.31 eV off (root mean square), where 0.5 was allowed and predicting no change gives 1.28. The values were 1.0 eV off, and the worst, one each of TiO₂ and ZnO, 2.5 eV. Three changes of channel on silica were 0.95 eV off, against 0.57. Six conduction edges by internal photoemission were from 0.4 eV too low to 1.4 eV too high. These figures are from before hydrogen was tethered to the anions in the melt. The channel's gap, which the barrier for electrons subtracts, is unchecked, as are the density, the permittivity and the bonds.", "properties": {}}, "caveats": ["The barriers rest on the dipoles of the film's faces, which the potential and the assumed amount of hydrogen set, and the standard errors leave that out. The potential feels no long-range field, and nothing keeps a film unpolarised. So a stack's barriers are for the film's middle, between faces whose own can differ by 2 eV. An insulator that is grown on a sheet may meet it quite differently, and its screening of the sheet's gap isn't included.", "A stack has a gap if r²SCAN gives it over 0.3 eV at its one k-point. The others are averaged in, and the mean is unsound if they are the majority.", "By our own rule, a cell is partly crystallised if its cations' strongest Bragg peak is over half a perfect crystal's. Glassy ones have 0.15 to 0.4 of it, and some lie between.", "The hybrid's gaps of these glasses can miss those of real films by about 2 eV either way. Silica's is 9.9 eV against a measured 8.9 (Afanas'ev and Stesmans, 2000).", "The quick quench leaves defects in some films, such as molecules of water, or silicon with under four anions."], "against_photoemission": "This very pair wasn't compared. In the check's SiO₂ on monolayer WS₂, the barrier for holes is 0.97 eV above one group's measured value. In the check's SiO₂ on multilayer WS₂, the insulator's conduction edge over the channel's valence edge is 0.59 eV above one group's measured value, and the barrier for holes is 0.85 eV above one group's measured value. This design may miss by another amount.", "this_stack": {"electron_barrier_ev": 2.958, "hole_barrier_ev": 4.274, "r2scan_gap_at_one_k_point_ev": 2.474}, "mean_of_all_stacks": {"electron_barrier_ev": 2.832, "hole_barrier_ev": 4.398, "percent_with_a_gap": 87.5}, "partly_crystallised": false, "strongest_bragg_peak_of_the_cations": 0.196, "closest_pair_across_without_hydrogen": {"atoms": "S–O", "angstrom": 2.96}, "hydrogens_on_no_anion": 0, "oxygens_with_two_or_more_hydrogens": 0, "silicons_with_under_four_anions": 0, "quench_ps": 13.8, "structure_from_learned_potential": {"lattice_angstrom": [[10.97, 0.0, 0.0], [-5.485, 9.5, 0.0], [0.0, 0.0, 28.445]], "sites_fractional": [["W", 0.176, 0.6777, 0.0481], ["S", 0.8431, 0.3443, 0.9928], ["S", 0.8425, 0.3441, 0.1024], ["W", 0.3425, 0.0101, 0.0487], ["S", 0.0103, 0.6787, 0.9936], ["S", 0.009, 0.679, 0.1023], ["W", 0.1761, 0.1776, 0.0486], ["S", 0.8427, 0.8438, 0.9927], ["S", 0.8422, 0.8438, 0.1027], ["W", 0.3433, 0.5103, 0.048], ["S", 0.0103, 0.1775, 0.9931], ["S", 0.0084, 0.1775, 0.1031], ["W", 0.5095, 0.8435, 0.0479], ["S", 0.1756, 0.5105, 0.9931], ["S", 0.1762, 0.5103, 0.1023], ["W", 0.509, 0.3445, 0.0486], ["S", 0.1772, 0.0116, 0.9934], ["S", 0.1755, 0.0102, 0.1033], ["W", 0.6753, 0.6771, 0.0477], ["S", 0.3426, 0.3431, 0.9934], ["S", 0.3426, 0.3445, 0.1036], ["W", 0.8426, 0.0105, 0.0478], ["S", 0.5089, 0.6767, 0.9927], ["S", 0.5094, 0.6773, 0.1028], ["W", 0.6768, 0.1767, 0.048], ["S", 0.3423, 0.8441, 0.9933], ["S", 0.3425, 0.8432, 0.1031], ["W", 0.8429, 0.5108, 0.0479], ["S", 0.5094, 0.1771, 0.9944], ["S", 0.5101, 0.1774, 0.1031], ["W", 0.0093, 0.8448, 0.0479], ["S", 0.6758, 0.51, 0.9931], ["S", 0.677, 0.5117, 0.1028], ["W", 0.0088, 0.3431, 0.0478], ["S", 0.6762, 0.0104, 0.9928], ["S", 0.6761, 0.0103, 0.1029], ["O", 0.2062, 0.3019, 0.4437], ["Al", 0.4372, 0.4982, 0.8485], ["Si", 0.7092, 0.5893, 0.2532], ["O", 0.4974, 0.6698, 0.7334], ["Si", 0.5356, 0.9111, 0.3364], ["Si", 0.0543, 0.6574, 0.5298], ["Si", 0.8802, 0.9973, 0.4993], ["Si", 0.5635, 0.1913, 0.8585], ["Si", 0.9782, 0.5711, 0.2353], ["Si", 0.7208, 0.7665, 0.8469], ["O", 0.1767, 0.9599, 0.5879], ["O", 0.2777, 0.582, 0.5871], ["O", 0.9477, 0.1499, 0.4733], ["O", 0.9362, 0.7178, 0.4179], ["O", 0.7123, 0.9048, 0.8652], ["O", 0.0109, 0.5258, 0.1852], ["O", 0.1269, 0.9136, 0.6786], ["O", 0.9088, 0.7861, 0.5991], ["Si", 0.3127, 0.7424, 0.5808], ["O", 0.9958, 0.0015, 0.5369], ["O", 0.7993, 0.7563, 0.6816], ["O", 0.708, 0.3269, 0.8777], ["O", 0.0746, 0.2764, 0.795], ["O", 0.2784, 0.9869, 0.2837], ["Al", 0.5023, 0.3131, 0.7654], ["O", 0.4166, 0.2638, 0.2911], ["O", 0.9612, 0.385, 0.8497], ["O", 0.9135, 0.5223, 0.3595], ["O", 0.0151, 0.7783, 0.5208], ["O", 0.7396, 0.9651, 0.5242], ["O", 0.9332, 0.4431, 0.2719], ["O", 0.0021, 0.1532, 0.381], ["O", 0.5754, 0.9008, 0.7875], ["O", 0.3884, 0.0395, 0.652], ["Si", 0.8022, 0.7321, 0.4376], ["Al", 0.4989, 0.5513, 0.4005], ["Si", 0.0144, 0.677, 0.3803], ["O", 0.2227, 0.7369, 0.5342], ["O", 0.5766, 0.0507, 0.8618], ["O", 0.979, 0.5593, 0.5751], ["O", 0.1201, 0.7097, 0.2553], ["O", 0.3998, 0.4428, 0.6128], ["Si", 0.2887, 0.4266, 0.4814], ["O", 0.7122, 0.881, 0.62], ["Si", 0.7734, 0.8604, 0.3104], ["Si", 0.1018, 0.5261, 0.4492], ["O", 0.8414, 0.2632, 0.3387], ["O", 0.9863, 0.1723, 0.8814], ["O", 0.2692, 0.411, 0.7314], ["O", 0.0098, 0.2705, 0.7035], ["Si", 0.6292, 0.8159, 0.7539], ["O", 0.6049, 0.2628, 0.3486], ["O", 0.0972, 0.7905, 0.3402], ["Si", 0.7967, 0.8999, 0.6666], ["O", 0.3657, 0.7894, 0.3396], ["Si", 0.1125, 0.0555, 0.6827], ["O", 0.8488, 0.6, 0.2287], ["O", 0.1256, 0.1251, 0.7352], ["Si", 0.4126, 0.1962, 0.6596], ["O", 0.7389, 0.7409, 0.272], ["Si", 0.0402, 0.2373, 0.4296], ["O", 0.3609, 0.5824, 0.3859], ["O", 0.0201, 0.376, 0.4229], ["O", 0.8813, 0.3316, 0.6305], ["Si", 0.0253, 0.8874, 0.5616], ["O", 0.9366, 0.5854, 0.8972], ["O", 0.1216, 0.3206, 0.6162], ["O", 0.9628, 0.0235, 0.6614], ["Si", 0.3934, 0.5303, 0.7631], ["O", 0.7172, 0.7707, 0.7895], ["O", 0.6723, 0.6838, 0.402], ["O", 0.8918, 0.8844, 0.3516], ["O", 0.7344, 0.6186, 0.4809], ["O", 0.8736, 0.0301, 0.2958], ["Si", 0.8615, 0.4495, 0.8609], ["O", 0.4732, 0.8516, 0.5745], ["Si", 0.9588, 0.5067, 0.6294], ["O", 0.5986, 0.625, 0.8692], ["Si", 0.8184, 0.672, 0.639], ["O", 0.5872, 0.0427, 0.2982], ["Si", 0.99, 0.0539, 0.3375], ["O", 0.5141, 0.2876, 0.6173], ["Si", 0.131, 0.84, 0.2855], ["O", 0.6699, 0.5633, 0.617], ["O", 0.4788, 0.4483, 0.7856], ["O", 0.3353, 0.3579, 0.8824], ["O", 0.6078, 0.0286, 0.3797], ["O", 0.2404, 0.5436, 0.4741], ["O", 0.0139, 0.8748, 0.2647], ["O", 0.4287, 0.1644, 0.8902], ["O", 0.2544, 0.1774, 0.6568], ["O", 0.2392, 0.7793, 0.6249], ["O", 0.6183, 0.826, 0.328], ["O", 0.1105, 0.8018, 0.8409], ["O", 0.8054, 0.1331, 0.8128], ["O", 0.8888, 0.5825, 0.6575], ["Al", 0.6274, 0.8482, 0.566], ["O", 0.0056, 0.5567, 0.4831], ["O", 0.8718, 0.7854, 0.8627], ["Si", 0.9484, 0.694, 0.8541], ["O", 0.5505, 0.4303, 0.5394], ["Si", 0.5906, 0.5697, 0.5091], ["Si", 0.2631, 0.4306, 0.5883], ["Si", 0.5341, 0.4315, 0.5962], ["O", 0.3532, 0.5656, 0.8134], ["O", 0.6641, 0.485, 0.2977], ["O", 0.5357, 0.2236, 0.8061], ["Si", 0.6645, 0.9958, 0.8318], ["O", 0.2092, 0.142, 0.2296], ["Si", 0.0272, 0.3483, 0.6539], ["O", 0.4832, 0.2667, 0.709], ["Si", 0.2325, 0.9191, 0.6359], ["Si", 0.9584, 0.2408, 0.8352], ["O", 0.8635, 0.8889, 0.4571], ["Si", 0.669, 0.1614, 0.341], ["Si", 0.118, 0.2693, 0.7418], ["O", 0.8604, 0.5544, 0.8188], ["O", 0.0926, 0.5195, 0.6598], ["O", 0.1526, 0.6518, 0.4045], ["O", 0.132, 0.5062, 0.3322], ["Si", 0.266, 0.1303, 0.2815], ["O", 0.483, 0.4107, 0.3696], ["Si", 0.2643, 0.6318, 0.3614], ["O", 0.5849, 0.5307, 0.2141], ["O", 0.4589, 0.5055, 0.4658], ["O", 0.1503, 0.1153, 0.3203], ["O", 0.7232, 0.923, 0.7131], ["Si", 0.5414, 0.3578, 0.3282], ["O", 0.2595, 0.3743, 0.5346], ["O", 0.5766, 0.6825, 0.5389], ["Si", 0.9561, 0.4269, 0.3268], ["H", 0.2766, 0.2105, 0.2082], ["H", 0.6131, 0.5304, 0.182], ["H", 0.0949, 0.5201, 0.1812], ["H", 0.0386, 0.9343, 0.2372], ["H", 0.3582, 0.2859, 0.8898], ["H", 0.9191, 0.0746, 0.8873], ["H", 0.4304, 0.1384, 0.9226], ["H", 0.1332, 0.8957, 0.8326]]}, "structure_after_r2scan": {"lattice_angstrom": [[10.97, 0.0, 0.0], [-5.485, 9.5, 0.0], [0.0, 0.0, 28.445]], "sites_fractional": [["W", 0.2272, 0.7259, 0.0432], ["S", 0.8941, 0.3916, 0.9878], ["S", 0.8927, 0.3906, 0.0978], ["W", 0.3941, 0.0587, 0.0436], ["S", 0.0609, 0.726, 0.988], ["S", 0.0604, 0.7261, 0.0982], ["W", 0.2279, 0.226, 0.0437], ["S", 0.8938, 0.8922, 0.988], ["S", 0.8937, 0.8921, 0.0984], ["W", 0.3945, 0.5589, 0.0434], ["S", 0.0621, 0.2258, 0.9885], ["S", 0.0604, 0.2255, 0.0987], ["W", 0.561, 0.8921, 0.0431], ["S", 0.2276, 0.5589, 0.9881], ["S", 0.2274, 0.5589, 0.0982], ["W", 0.5608, 0.3921, 0.0437], ["S", 0.2269, 0.059, 0.9886], ["S", 0.2271, 0.0585, 0.0987], ["W", 0.7272, 0.7254, 0.0432], ["S", 0.3947, 0.3922, 0.9884], ["S", 0.3944, 0.3926, 0.0989], ["W", 0.8942, 0.0589, 0.0432], ["S", 0.5605, 0.7251, 0.988], ["S", 0.561, 0.7258, 0.0985], ["W", 0.7275, 0.2247, 0.0431], ["S", 0.394, 0.8925, 0.988], ["S", 0.3943, 0.8919, 0.0985], ["W", 0.8943, 0.5586, 0.0431], ["S", 0.5609, 0.2256, 0.9888], ["S", 0.5613, 0.2252, 0.0987], ["W", 0.0603, 0.892, 0.0433], ["S", 0.7269, 0.5583, 0.9881], ["S", 0.7281, 0.5592, 0.0985], ["W", 0.0605, 0.3918, 0.0432], ["S", 0.7277, 0.0585, 0.9877], ["S", 0.7274, 0.0585, 0.0984], ["O", 0.1969, 0.2921, 0.445], ["Al", 0.4021, 0.4708, 0.8486], ["Si", 0.7106, 0.5857, 0.2539], ["O", 0.469, 0.6529, 0.7338], ["Si", 0.5323, 0.9054, 0.3383], ["Si", 0.0447, 0.6467, 0.5321], ["Si", 0.872, 0.9862, 0.5026], ["Si", 0.5389, 0.1742, 0.8605], ["Si", 0.9857, 0.5756, 0.2363], ["Si", 0.6818, 0.7406, 0.8501], ["O", 0.161, 0.9411, 0.5924], ["O", 0.2644, 0.5674, 0.5885], ["O", 0.9408, 0.1394, 0.4769], ["O", 0.9256, 0.7036, 0.4202], ["O", 0.6665, 0.8736, 0.868], ["O", 0.0283, 0.5461, 0.1853], ["O", 0.1112, 0.8939, 0.6827], ["O", 0.8915, 0.7671, 0.6013], ["Si", 0.3013, 0.7288, 0.5834], ["O", 0.984, 0.9888, 0.5415], ["O", 0.7791, 0.7332, 0.684], ["O", 0.6817, 0.3084, 0.8813], ["O", 0.0476, 0.2546, 0.7951], ["O", 0.2761, 0.9878, 0.2881], ["Al", 0.4905, 0.3049, 0.7666], ["O", 0.4096, 0.2641, 0.2937], ["O", 0.9233, 0.369, 0.8421], ["O", 0.9107, 0.5196, 0.3578], ["O", 0.0038, 0.7665, 0.5234], ["O", 0.7287, 0.9508, 0.5265], ["O", 0.9375, 0.4409, 0.2705], ["O", 0.9886, 0.1419, 0.384], ["O", 0.5479, 0.8844, 0.788], ["O", 0.3725, 0.0221, 0.6566], ["Si", 0.7949, 0.7222, 0.4408], ["Al", 0.4937, 0.5452, 0.4029], ["Si", 0.0083, 0.6699, 0.382], ["O", 0.2128, 0.7265, 0.5368], ["O", 0.5485, 0.0322, 0.8627], ["O", 0.9699, 0.5479, 0.5772], ["O", 0.1233, 0.7104, 0.2603], ["O", 0.3878, 0.429, 0.6144], ["Si", 0.2797, 0.4164, 0.4828], ["O", 0.6964, 0.8618, 0.6225], ["Si", 0.7678, 0.8531, 0.3121], ["Si", 0.0926, 0.5158, 0.4512], ["O", 0.8384, 0.2597, 0.3374], ["O", 0.9693, 0.1835, 0.8842], ["O", 0.2445, 0.3909, 0.7314], ["O", 0.988, 0.2462, 0.703], ["Si", 0.6009, 0.7967, 0.7559], ["O", 0.6007, 0.2561, 0.3481], ["O", 0.0967, 0.7911, 0.3448], ["Si", 0.7779, 0.878, 0.6697], ["O", 0.3622, 0.7845, 0.343], ["Si", 0.095, 0.035, 0.6858], ["O", 0.8543, 0.602, 0.2311], ["O", 0.106, 0.105, 0.7379], ["Si", 0.3956, 0.1791, 0.6621], ["O", 0.7349, 0.7353, 0.2732], ["Si", 0.0297, 0.2265, 0.4324], ["O", 0.3546, 0.5738, 0.388], ["O", 0.009, 0.3648, 0.4257], ["O", 0.8686, 0.3172, 0.6305], ["Si", 0.0112, 0.8718, 0.5652], ["O", 0.9162, 0.573, 0.8929], ["O", 0.1085, 0.3041, 0.6168], ["O", 0.9447, 0.9997, 0.6643], ["Si", 0.3671, 0.5118, 0.7634], ["O", 0.682, 0.7462, 0.7924], ["O", 0.6653, 0.6802, 0.4058], ["O", 0.8855, 0.8764, 0.3536], ["O", 0.7248, 0.607, 0.4836], ["O", 0.8663, 0.0232, 0.2981], ["Si", 0.8272, 0.4321, 0.8595], ["O", 0.4617, 0.8377, 0.577], ["Si", 0.9481, 0.4922, 0.6312], ["O", 0.5612, 0.5952, 0.8714], ["Si", 0.8036, 0.6524, 0.6413], ["O", 0.5822, 0.0343, 0.2992], ["Si", 0.982, 0.0466, 0.3399], ["O", 0.4905, 0.2635, 0.6175], ["Si", 0.1306, 0.8394, 0.29], ["O", 0.6575, 0.5375, 0.6195], ["O", 0.4556, 0.4332, 0.7853], ["O", 0.2911, 0.3157, 0.875], ["O", 0.6094, 0.0258, 0.3804], ["O", 0.2318, 0.5338, 0.4758], ["O", 0.0107, 0.8707, 0.2696], ["O", 0.4035, 0.1454, 0.892], ["O", 0.236, 0.1576, 0.6595], ["O", 0.2273, 0.7626, 0.6282], ["O", 0.6119, 0.8173, 0.3296], ["O", 0.0652, 0.776, 0.8303], ["O", 0.7805, 0.1061, 0.8152], ["O", 0.8807, 0.5691, 0.6601], ["Al", 0.6154, 0.8338, 0.5682], ["O", 0.9971, 0.5469, 0.4852], ["O", 0.8353, 0.7636, 0.8648], ["Si", 0.9094, 0.6738, 0.8506], ["O", 0.5374, 0.4151, 0.5409], ["Si", 0.5796, 0.5563, 0.5112], ["Si", 0.2508, 0.4164, 0.5897], ["Si", 0.5188, 0.4118, 0.5976], ["O", 0.322, 0.5422, 0.8135], ["O", 0.662, 0.4798, 0.2981], ["O", 0.5193, 0.2142, 0.8079], ["Si", 0.6352, 0.9736, 0.8338], ["O", 0.202, 0.1385, 0.2328], ["Si", 0.0121, 0.3297, 0.6544], ["O", 0.4706, 0.2575, 0.7101], ["Si", 0.2177, 0.9004, 0.6401], ["Si", 0.9318, 0.2275, 0.8345], ["O", 0.8607, 0.8794, 0.4607], ["Si", 0.6665, 0.1561, 0.3409], ["Si", 0.0954, 0.2484, 0.7426], ["O", 0.8063, 0.5291, 0.8187], ["O", 0.08, 0.5009, 0.6616], ["O", 0.1443, 0.6411, 0.4066], ["O", 0.1287, 0.5003, 0.3338], ["Si", 0.2596, 0.1287, 0.2846], ["O", 0.4869, 0.4091, 0.372], ["Si", 0.2594, 0.6253, 0.3636], ["O", 0.59, 0.5267, 0.2137], ["O", 0.4498, 0.4954, 0.4676], ["O", 0.1434, 0.1127, 0.3235], ["O", 0.7034, 0.9014, 0.7157], ["Si", 0.5395, 0.3546, 0.3293], ["O", 0.2491, 0.3622, 0.5358], ["O", 0.5654, 0.668, 0.5416], ["Si", 0.9539, 0.4232, 0.3257], ["H", 0.2686, 0.205, 0.2108], ["H", 0.6204, 0.5327, 0.1816], ["H", 0.121, 0.5603, 0.18], ["H", 0.0246, 0.914, 0.2391], ["H", 0.3252, 0.2588, 0.8894], ["H", 0.0417, 0.1576, 0.8836], ["H", 0.3583, 0.0604, 0.9103], ["H", 0.0792, 0.8451, 0.807]]}, "definitions": "The barrier for holes is the channel's valence edge less the insulator's, and that for electrons is the insulator's conduction edge less the channel's. By our own rule, the glass's valence edge passes over one filled level for every 20 anions, which in oxides usually puts it 0.2 to 0.7 eV under the highest, and with nitrogen can put it further. Its conduction edge passes over up to as many empty levels that are spread over fewer than ten atoms.", "run_times": ["r²SCAN and HSE06 on the channel in our DFT code, 2 runs (3 to 12 atoms): 22 to 28 s each on 16 vCPUs (AMD EPYC, Intel Xeon).", "melt, quench and vibrations of the glass with PET-MAD, 6 runs (118 atoms): 2,426 to 2,746 s each on 4 vCPUs (AMD EPYC).", "r²SCAN relaxation of the glass in our DFT code, 6 runs (118 atoms): 82 to 181 s each on 16 vCPUs (AMD EPYC, Intel Xeon).", "levels of the glass in our DFT code, once with HSE06 and twice with dielectric-dependent PBE0, 6 runs (118 atoms): 219 to 574 s each on 16 vCPUs (AMD EPYC, Intel Xeon).", "melt and quench of the film with PET-MAD, 16 runs (139 atoms): 1,039 to 2,662 s each on 4 vCPUs (AMD EPYC, Intel Xeon).", "relaxation of the sheet on the film with PET-MAD and D3, 16 runs (175 atoms): 372 to 1,192 s each on 4 vCPUs (AMD EPYC).", "r²SCAN+rVV10 relaxation of the stack in our DFT code, 16 runs (175 atoms): 63 to 124 s each on 16 vCPUs (AMD EPYC, Intel Xeon)."]}